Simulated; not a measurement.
{"formula": "Li2MoO4", "space_group": "R-3", "property": "sound speeds, the Debye temperature, and rough estimates of the thermal conductivity", "method": {"name": "Christoffel's equation for sound, starting from the crystal as relaxed in LDA", "program": "dft", "run_in": "LDA", "by_quantity": ["Debye temperature, longitudinal speed of sound, transverse speed of sound: LDA, from the elastic constants"], "in_general": "The elastic constants, from strained cells in the ground state's own method, give the speeds and the Debye temperature. Cahill's model gives the conductivity of a glass, and Slack's formula a rough one for the crystal, with no scattering calculated and the anharmonicity guessed from Poisson's ratio. In our test on 51 measured crystals, with r²SCAN's elastic constants, Slack's was typically off by a factor of 2.6, either way. The ground state's own program gives the stresses. Our own scripts fit the elastic constants to them, and apply the published formulas."}, "caution": "Some of these results are doubtful; see the notes after them.", "values": {"longitudinal_sound_speed_of_a_polycrystal_in_km/s": 4.61, "shear_sound_speed_of_a_polycrystal_in_km/s": 2.19, "Debye_mean_of_the_sound_speeds_in_km/s": 2.42, "highest_sound_speed_in_any_direction_in_km/s": 5.44, "lowest_sound_speed_in_any_direction_in_km/s": 1.83, "acoustic_impedance_of_a_polycrystal_in_MRayl": 15.0, "Debye_temperature_from_the_elastic_constants_in_K": 309, "least_lattice_thermal_conductivity_at_300_K_by_Cahill's_model_in_W/(m_K)": 0.84, "lattice_thermal_conductivity_at_300_K_by_Slack's_formula_in_W/(m_K)": 0.3}, "structure": {"cell": {"a": 14.028, "c": 9.359}, "sites": [["Li", "18f", 0.0214, 0.2121, 0.4133], ["Li", "18f", 0.0265, 0.2163, 0.0846], ["Mo", "18f", 0.023, 0.2175, 0.7491], ["O", "18f", 0.0002, 0.3297, 0.7471], ["O", "18f", 0.0915, 0.2164, 0.592], ["O", "18f", 0.0954, 0.2196, 0.9049], ["O", "18f", 0.0977, 0.205, 0.2493]], "relaxed_in": "LDA", "starting_structure": "a measured one from the Crystallography Open Database"}, "notes_on_the_results": {"notes": ["Sound, from the elastic constants by the DFT code's LDA: in a polycrystal 4.61 km/s lengthwise and 2.19 in shear, from a bulk modulus of 48.4 GPa, a shear modulus of 15.7 GPa and a density of 3.26 g/cm³. Its acoustic impedance is 15.0 MRayl.", "The three waves' speeds in km/s are 4.50, 2.20 and 1.83 along a; 5.44, 2.20 and 2.20 along c. Over all directions they range from 1.83 to 5.44.", "Debye temperature: 309 K, from a mean speed of 2.42 km/s, which is over the single crystal's directions and weights the slowest waves most.", "Cahill's model gives 0.84 W/(m K) at 300 K for the conductivity that its lattice would have as a glass, which is roughly the least that it could have.", "Slack's formula gives 0.3 W/(m K) at 300 K, for 42 atoms in the primitive cell and a Grüneisen parameter of 2.16, which is only guessed from Poisson's ratio, 0.35. No scattering of phonons was calculated. That is under the value for a glass, so one of the two estimates has failed here."]}, "run_times": {"this_calculation": ["LDA relaxation in a fixed cell for the elastic constants, 5 runs (42 atoms, 32 k-points): from 11 s (3 steps) to 33 s (5 steps) on 16 vCPUs, summing to 1.9 min."]}}